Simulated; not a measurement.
{"material": "amorphous P₁₂Ge₁₁As₉Se₆₈", "nominal_atomic_percent": {"As": 9.0, "Ge": 11.0, "P": 12.0, "Se": 68.0}, "how_its_cells_were_made": "A learned potential (a NEP) cooled 6 melts of about 100 atoms (starting temperature 1200 K) at 0.7 K/ps, under 0.3 GPa, and another, PET-MAD, annealed them. VASP, in r²SCAN+rVV10 without spin, then relaxed each glass's atoms and volume at 0 K. The melts were cooled under a load, which was chosen to bring six trial glasses near their measured densities. So fast a quench leaves more disorder than a real glass has, and the composition may really crystallise or unmix.", "cell": "Number 4 of 6. One cell's values scatter about the glass's.", "atoms_in_the_cell": {"As": 9, "Ge": 11, "P": 13, "Se": 70}, "structure": {"method": "A learned potential's quench, last relaxed in r²SCAN+rVV10 by our DFT code.", "cubic_cell_side_angstrom": 14.415, "positions_angstrom": {"As": [[7.18, 1.15, 7.78], [8.48, 0.53, 4.61], [1.45, 8.56, 4.4], [9.35, 0.32, 10.91], [14.1, 14.34, 6.0], [6.97, 10.83, 2.11], [1.15, 11.92, 7.53], [1.07, 8.0, 12.27], [3.83, 3.3, 9.99]], "Ge": [[12.76, 13.42, 2.54], [4.05, 13.86, 5.88], [8.48, 8.63, 11.38], [10.91, 13.45, 13.71], [4.7, 13.1, 0.5], [13.77, 3.69, 5.32], [6.24, 6.95, 13.68], [5.94, 3.58, 14.33], [7.23, 3.52, 2.77], [7.54, 9.53, 5.32], [4.45, 7.63, 6.5]], "P": [[8.87, 8.94, 8.02], [5.31, 11.72, 11.93], [2.64, 0.02, 3.2], [5.83, 4.43, 7.84], [13.76, 9.72, 9.75], [10.47, 10.18, 8.93], [1.83, 4.53, 12.45], [9.06, 8.53, 0.54], [10.22, 3.68, 4.61], [3.55, 10.31, 9.28], [10.33, 2.53, 13.5], [12.14, 9.59, 1.96], [0.64, 1.04, 3.7]], "Se": [[13.85, 10.02, 7.52], [7.4, 2.0, 0.96], [8.43, 7.21, 9.43], [5.09, 12.05, 9.68], [6.53, 13.2, 2.03], [2.73, 0.03, 0.98], [0.21, 14.23, 11.36], [2.54, 0.15, 7.48], [4.31, 1.18, 4.06], [7.28, 7.48, 1.39], [10.25, 1.72, 3.44], [0.66, 7.83, 9.89], [12.32, 13.08, 4.82], [13.63, 7.93, 1.29], [5.3, 4.7, 1.99], [11.99, 1.02, 12.95], [6.29, 8.76, 12.17], [10.04, 7.83, 13.05], [9.34, 0.55, 6.9], [9.08, 10.81, 10.62], [14.22, 12.35, 13.93], [0.74, 2.77, 13.48], [4.1, 10.78, 0.38], [3.3, 10.48, 7.05], [6.22, 5.77, 6.16], [13.29, 13.39, 8.34], [12.2, 11.57, 12.99], [12.18, 5.47, 7.61], [5.62, 8.6, 4.43], [2.78, 6.64, 4.84], [11.48, 3.91, 9.19], [13.68, 7.64, 4.73], [12.17, 4.57, 3.77], [10.94, 5.28, 11.08], [8.65, 11.01, 3.83], [1.36, 3.12, 4.11], [13.95, 0.99, 9.39], [14.27, 11.72, 1.79], [7.8, 3.54, 8.43], [12.73, 1.89, 6.44], [8.61, 10.68, 0.24], [8.98, 2.57, 11.65], [7.34, 5.04, 12.96], [0.08, 5.92, 13.0], [7.17, 0.06, 9.94], [6.98, 2.44, 4.9], [0.05, 5.21, 7.01], [4.47, 2.69, 12.84], [10.58, 13.31, 1.65], [5.13, 13.92, 12.71], [1.35, 8.64, 1.86], [3.32, 7.25, 11.9], [6.18, 13.11, 6.28], [9.37, 8.04, 6.06], [1.71, 11.6, 9.84], [3.93, 6.87, 14.19], [10.54, 7.88, 2.07], [2.74, 12.47, 4.25], [7.27, 10.47, 7.52], [13.75, 1.1, 1.88], [3.22, 11.01, 12.64], [11.72, 8.47, 9.69], [11.79, 4.3, 12.99], [12.61, 9.67, 4.22], [8.67, 13.54, 12.94], [1.92, 1.06, 12.33], [4.24, 2.9, 7.47], [9.03, 5.03, 3.13], [4.95, 5.47, 9.64], [1.54, 4.1, 10.19]]}}, "density": {"method": "The volume that VASP's r²SCAN+rVV10 gave after the learned potential's quench.", "known_error": "It was about 4% under the measured density in 32 chalcogenide glasses and films.", "g_per_cm3": 4.1}, "thermal_conductivity": {"method": "Calculated by the harmonic theory of Allen and Feldman, in r²SCAN+rVV10 without spin, by our plane-wave PAW DFT code. That relaxed the cell's atoms again at its volume, to 0.003 eV/Å, and found its force constants by perturbation theory, at 300 eV and Γ. They were interpolated to 4×4×4 wavevectors, with the long-ranged forces of the Born charges. A mode's diffusivity sums its couplings to the others by the heat flux, and we gave that sum's delta function a Gaussian's standard deviation of 0.4 meV, which is four spacings of the lower half of the modes. The modes have Bose–Einstein statistics, and the structure is frozen at every temperature. Anharmonicity, the long free paths of sound waves, any electrons' heat and a film's interfaces are left out.", "known_error": "It usually reads low, and it failed its check on changes. For about 35 chalcogenide glasses and films at room temperature, it gave a median of about 0.75 of the measured value, and 0.6 to 1.15 for eight in ten. Most bulk selenides read about 0.7, as did Ge₂Sb₂Te₅, the best-measured film, while one laboratory's films and two Te-rich glasses mostly read high. It followed the changes among bulk Ge–Ga–Se glasses, but among like tellurides it did worse than assuming none. Other temperatures are unchecked, and many such glasses soften or crystallise below 600 K.", "at_300_k_w_per_m_k": 0.166, "along_x_y_and_z_at_300_k_w_per_m_k": [0.176, 0.144, 0.177], "by_temperature_w_per_m_k": {"100 K": 0.15, "150 K": 0.159, "200 K": 0.163, "250 K": 0.165, "300 K": 0.166, "400 K": 0.167, "500 K": 0.168, "600 K": 0.168}}, "dielectric_response": {"method": "Perturbation theory in r²SCAN+rVV10 by our DFT code, on one shifted k-point, with the ions' part from the harmonic modes at Γ. One soft mode can dominate that part in a cell.", "known_error": "These weren't checked against measurements, and defect levels in a quenched cell's gap can inflate them. In 99 chalcogenide cells the electronic constant was a median 6% above that of a method in VASP, and the static one 9%.", "electronic_dielectric_constant": 7.73, "static_dielectric_constant": 13.9, "mean_born_charges_e": {"As": 2.27, "Ge": 2.54, "P": 1.41, "Se": -0.95}}, "run_times": ["r²SCAN+rVV10 relaxation, perturbation theory with a field and Allen–Feldman sums in our DFT code (103 atoms): 1,251 s on 16 vCPUs (AMD EPYC)."]}